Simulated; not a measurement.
{"formula": "Li4ThU3Se8", "space_group": "R-3m", "property": "magnetic ground state among collinear orders", "method": {"name": "r²SCAN", "program": "dft", "known_error": "On compounds of Ce, Yb and the actinides in our tests, it told rightly whether a magnet has a net moment or is an antiferromagnet in 29 of 41, and gave moments to 30 of 43 that have no magnetic order. Its competing phases and elements may have used any of our builds. Put on one zero, their energies agreed within 0.13 meV per atom in nine of ten, but about one magnetic run in fifty ended in another state."}, "notes": ["The moments are spins alone, and a site's is that within a sphere whose radius is about 0.4 of its atom's shortest bond.", "A label such as Se1 counts that element's sites, in the structure's order.", "The values with spin–orbit coupling rest on a further run, with no atom moved and the spins started along c. All the others leave it out. A small change in an actinide's spin doesn't show that the coupling matters little.", "A partly filled 5f shell has several states in r²SCAN, and a calculation can end in one that is up to 0.1 eV per atom above the lowest, with another gap and another ranking of the magnetic orders. In our tests, r²SCAN's volumes for metals with moments on uranium ran from 4% too small to 7% too large.", "The moments on uranium are the spins alone, without the orbital moment, which opposes the spin and is usually as large or larger. The real moments on uranium, and their order, may be quite different, and in many such metals they vanish.", "DFT can miss strong correlation in the 5f bands of uranium, so the real states at the Fermi level may be quite different.", "r²SCAN can give a metal moments that are too large, or that the real one lacks, and can choose the wrong order."], "caution": "Some of these results are doubtful; see the notes after them.", "values": {"magnetic_order": "antiferromagnetic", "kind_of_order_is_decided_in_this_method": true, "net_moment_μB_per_formula_unit": 0.0, "site_moments_μB": {"Th": [0.17, -0.17], "U": [2.64, -2.64], "Se1": [0.03, -0.03]}, "with_spin_orbit": {"sizes_of_spin_moments_μB": {"Th": 0.17, "U": 2.5}}, "without_it_on_the_same_k_points": {"sizes_of_spin_moments_μB": {"Th": 0.17, "U": 2.64}}, "list_of_orders": [{"order": "the ground state's order (spins opposed in none of the U–U pairs at 4.12 Å and all at 7.04 Å)", "energy_meV_per_magnetic_atom": -7.5}, {"order": "parallel spins", "energy_meV_per_magnetic_atom": 0}, {"order": "spins opposed in 1/3 of the U–U pairs at 4.12 Å and 2/3 at 7.04 Å", "energy_meV_per_magnetic_atom": 9.3}, {"order": "spins opposed in 1/3 of the U–U pairs at 4.12 Å and 5/6 at 7.04 Å", "energy_meV_per_magnetic_atom": 11.3}]}, "structure": {"cell": {"a": 8.24, "c": 19.876}, "sites": [["Li", "3a", 0, 0, 0], ["Li", "9e", 0.5, 0, 0], ["Th", "3b", 0, 0, 0.5], ["U", "9d", 0.5, 0, 0.5], ["Se", "6c", 0, 0, 0.2538], ["Se", "18h", 0.1672, 0.8328, 0.0791]], "relaxed_in": "r²SCAN", "starting_structure": "a calculated one from the Alexandria database"}, "ground_state": {"method": "r²SCAN", "program": "dft", "energy_above_hull_meV_per_atom": 34}, "notes_on_the_results": {"notes": ["By their coarse meshes of k-points, the list's energies can be several meV off.", "Spins are parallel out to 4.12 Å, and opposed in all of the U–U pairs at 7.04 Å and in none at 7.14 Å. The spins form alternating (001) layers, 6.6 Å apart.", "This is the lowest state found from nine collinear starts. The list's distances and energies, per U, are from rougher runs with fewer k-points, on the structure relaxed from parallel spins. With the full k-points, and relaxed only where that promised a gain, this state lies 7.7 meV per U below parallel spins. Relaxing this order promised next to no gain, so its structure is the one to which the parallel start relaxed. The list leaves out further states, from +28 up."]}}